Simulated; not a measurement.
{"formula": "BN", "space_group": "P6_3mc", "property": "doping limits", "method": {"name": "r²SCAN supercells of the charged native defects, at one k-point, corrected for their size, and set against HSE06's band edges", "program": "VASP 6.6.1, with our DFT code for the band edges and the permittivity, and pydefect 0.10.1 for the correction", "known_error": "Where two crystals' limits differed by 0.75 eV or more, the one with the lower value had reached the higher measured carrier density in 26 of 26 p-type pairs, mostly against three oxides, and 36 of 47 n-type ones, and in wide gaps the limits can be too hopeful by 0.7 eV or more."}, "notes": ["The limits are from vacancies of B and N; interstitial B and N; the antisites N on B and B on N. Net charges are in brackets, with any spin. With its electrons paired, each is taken at its usual charges, or, if it has none, at growing charges of both signs, up to one that is too great for it, and beyond 4 only as far as its ions' full charges lead. Unpaired electrons are tried where one of those states has a level for them. A listed state needn't be the defect's stable one anywhere in the gap, and at a high charge may include carriers that the host traps beside it. The supercell has 128 atoms, and its images lie 9.8 Å apart. There, at one mean-value k-point, away from Γ, VASP relaxed 40 defect structures with PBEsol, and then, with r²SCAN, each defect's best at each charge that it held. A relaxation stops, often at its first step in the second functional, once it is predicted to gain under 4 meV more in the first or 8 meV in the second, and that gain is counted. One that runs out of steps may have up to 50 meV left. The size correction (after Kumagai and Oba) uses a static permittivity of 6.7 to 7.2 by axis.", "A limit is the Fermi level at which the first of these native defects costs nothing, and says nothing of whether a dopant dissolves or is shallow.", "The remaining notes are on the crystal's structure and ground state.", "The gap in r²SCAN is typically 20 to 30% too narrow, by our tests."], "structure": {"cell": {"a": 2.544, "c": 4.208}, "sites": [["B", "2b", "1/3", "2/3", 0], ["N", "2b", "1/3", "2/3", 0.3746]], "relaxed_in": "r²SCAN", "starting_structure": "a calculated one from the Materials Project"}, "values": {"host_band_gap_eV": 6.53, "p_type_limit_above_valence_band_eV": -0.58, "n_type_limit_below_conduction_band_eV": 1.05, "growth_for_these_limits": "the best for each doping"}, "ground_state": {"method": "r²SCAN", "program": "our DFT code", "energy_above_hull_meV_per_atom": 78, "magnetic_order": "none"}, "notes_on_the_results": {"notes": ["Aligned by the mean electrostatic potential, HSE06's valence-band top lies 0.69 eV below r²SCAN's, and its conduction-band bottom 0.12 eV above r²SCAN's, whose gap is 5.72 eV with the supercell's settings. The chemical potentials are bounded by the crystal's competing phases, calculated in our DFT code with r²SCAN at 0 K, and by N₂ at 1000 K and 1 bar, with free energies from CODATA and the NIST-JANAF tables. Any lower form of its own formula is ignored.", "p-type limit: −0.58 eV, counted from the valence-band top into the gap, and so inside the band. Only with the Fermi level there would the N vacancy (3+) cost nothing. In a gap this wide, the error in that edge leaves it open whether p-type doping is hindered. This is in the growth that favours p-type doping most, with chemical potentials, counted from the elements at 0 K, of −1.57 eV for B and −1.03 eV for N, in equilibrium with N₂ gas at 1000 K and 1 bar.", "In that growth, with the Fermi level at the valence-band top, the formation energies, in the order in which the donors would pin it, are 1.73 eV for the N vacancy (3+), 2.13 eV for the N vacancy (2+, spin 1/2), 5.85 eV for interstitial B (3+), 5.01 eV for N on B (2+), 2.76 eV for the N vacancy (+), 10.15 eV for interstitial N (3+), 7.42 eV for interstitial B (2+, spin 1/2), 6.33 eV for N on B (+, spin 1/2) and 8.88 eV for interstitial N (+). Where a defect costs more at a greater charge, by these energies it never takes that charge with the Fermi level in the gap. Around the N vacancy (3+), its 4 nearest B (at first 1.56 Å away) move about 0.35 Å outwards.", "n-type limit: 1.05 eV, counted from the conduction-band bottom into the gap. With the Fermi level there, the B vacancy (3−) costs nothing. This is in the growth that favours n-type doping most, with chemical potentials, counted from the elements at 0 K, of 0.00 eV for B and −2.60 eV for N, in equilibrium with elemental B.", "In that growth, with the Fermi level at the conduction-band bottom, the formation energies, in the order in which the acceptors would pin it, are −3.14 eV for the B vacancy (3−), −1.24 eV for B on N (2−), −1.20 eV for the N vacancy (3−), −0.20 eV for the B vacancy (2−, spin 1/2), 0.14 eV for the N vacancy (4−, spin 1/2), 1.33 eV for the N vacancy (2−, spin 1/2), 1.40 eV for B on N (−, spin 1/2), 10.25 eV for interstitial N (3−), 3.82 eV for the N vacancy (−), 11.39 eV for interstitial N (2−, spin 1/2) and 7.93 eV for interstitial N (−). Where a defect costs more at a greater charge, by these energies it never takes that charge with the Fermi level in the gap. Around the B vacancy (3−), its 4 nearest N (at first 1.56 Å away) move about 0.15 Å outwards.", "HSE06 often falls short in a gap this wide. DD-RSH-CAM, a hybrid whose exact exchange follows the crystal's screening in r²SCAN, puts the band edges 7.4 eV apart, by our DFT code and without spin–orbit coupling. With its edges in place of HSE06's, the same defects would give a p-type limit of −0.18 eV and an n-type limit of 1.49 eV. In our tests on four oxides and nitrides, published n-type limits lay within about 0.2 eV of DD-RSH-CAM's, and three p-type ones between the two hybrids'.", "Interstitial N (2+) is left out, since it doesn't hold that charge here, and takes electrons from the valence band or from distant atoms. Whether a defect holds a charge was tested only in PBEsol or r²SCAN, so a state that is left out might be held with the Fermi level between r²SCAN's band edge and HSE06's. The p-type limit lies beyond r²SCAN's own band edge, so such a state could pin the Fermi level sooner.", "The remaining notes are on the crystal's structure and ground state.", "The crystal lies 78 meV per atom above another structure of this formula, a measured one (COD 9008997) in space group P6_3/mmc, whose strongest bonds, judged by their lengths, form layers."]}, "run_times": {"this_property": ["Our DFT code, r²SCAN single point (4 atoms, 486 k-points): 4 s on 4 vCPUs (AMD EPYC).", "Our DFT code, HSE06 single point with band energies, 2 runs (4 atoms, 320 k-points, bands at 1 k-point): 5 to 6 s each on 16 vCPUs (AMD EPYC).", "Our DFT code, r²SCAN single point with band energies (4 atoms, 1,008 k-points, bands at 4 k-points): 5 s on 4 vCPUs (AMD EPYC).", "Our DFT code, r²SCAN DFPT Γ-point phonons, permittivity and Born charges with their ground state (4 atoms, 486 k-points, further k-points of its own for the field's response): 9 s on 4 vCPUs (AMD EPYC).", "pydefect, finite-size charge corrections, 61 runs: 2 to 4 s each on 4 vCPUs (AMD EPYC), summing to 2.4 min.", "Our DFT code, r²SCAN DFPT permittivity and Born charges with their ground state (4 atoms, 486 k-points, further k-points of its own for the field's response): 8 s on 4 vCPUs (AMD EPYC).", "Our DFT code, RPA@r²SCAN dielectric matrix at one q-point with its ground state (4 atoms, 18 k-points, 212 empty bands, 150 eV screening cutoff): 2 s on 4 vCPUs (AMD EPYC).", "Our DFT code, DD-RSH-CAM single point (4 atoms, 320 k-points): 5 s on 16 vCPUs (AMD EPYC).", "Our DFT code, DD-RSH-CAM's screened stand-in single point with band energies, 2 runs (4 atoms, 320 k-points, bands at 1 k-point): 6 to 7 s each on 16 vCPUs (AMD EPYC).", "Its runs, timed or not, include those on the perfect crystal, and any on an element, but not those behind its hull of competing phases."]}}